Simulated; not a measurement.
{"formula": "Y2RuIrIn", "space_group": "Imm2", "property": "electron–phonon coupling and superconductivity", "method": {"name": "Harmonic phonons and their coupling to the electrons by linear response in PBEsol, with spin–orbit coupling, and then the isotropic Eliashberg equations, with an assumed μ* of 0.13, the conventional value (arXiv:cond-mat/9604124), which we take at the phonons' root mean square energy", "program": "dft", "known_error": "In our tests on 11 heavy superconductors it gave 0.4 to 3.4 times the measured transition temperatures, and typically 0.8 times."}, "notes": ["The mesh of phonons stands for a supercell 12 Å wide. The electrons' smearing of 0.4 eV, with which the phonons were calculated, can hide a weak charge-density wave. For the sums over the Fermi surface, the phonons and their coupling were interpolated onto a much denser mesh.", "Our own script gets the gap at 0 K, which is Δ and not 2Δ, from the isotropic transition by Mitrović's fit, the coherence length from that gap, and the penetration depth from λ and the plasma energy, as means over directions for a crystal without defects.", "It's in PBEsol since we don't run r²SCAN's linear response with spin–orbit coupling."], "caution": "Some of these results are doubtful; see the notes after them.", "values": {"electron_phonon_coupling_lambda": 0.44, "lambda_by_the_element_that_moves": {"Y": 0.16, "Ru": 0.09, "Ir": 0.11, "In": 0.08}, "three_lowest_branches_share_of_lambda_percent": 28, "most_strongly_coupled_share_of_the_zone_that_gives_half_of_lambda_percent": 37, "superconducting_temperature_K": 0.49, "superconducting_temperature_at_other_mu_star_K": {"0.10": 0.98, "0.16": 0.2}, "superconducting_temperature_anisotropic_K": 0.66, "superconducting_temperature_by_mcmillans_formula_K": 0.56, "superconducting_temperature_by_allen_and_dynes_formula_K": 0.57, "superconducting_gap_meV": 0.074, "london_penetration_depth_nm": 81, "coherence_length_nm": 690, "sommerfeld_coefficient_with_phonon_enhancement_mJ_per_K2_per_mol_of_formula_units": 9.5, "states_of_both_spins_at_fermi_level_per_eV_per_atom": 0.56, "plasma_energy_eV": 2.9, "root_mean_square_fermi_speed_1e6_m_per_s": 0.35, "coupling_weighted_logarithmic_mean_phonon_energy_meV": 13, "coupling_weighted_root_mean_square_phonon_energy_meV": 15, "lambda_times_mean_square_phonon_energy_meV2": 99, "phonon_energy_below_which_half_of_lambda_lies_meV": 14, "highest_phonon_energy_meV": 27}, "structure": {"cell": {"a": 4.382, "b": 8.371, "c": 5.868}, "sites": [["Y", "4d", 0, 0.291, 0], ["Ru", "2a", 0, 0, 0.2928], ["Ir", "2a", 0, 0, 0.711], ["In", "2b", 0, 0.5, 0.506]], "relaxed_in": "r²SCAN", "starting_structure": "a calculated one from the Open Quantum Materials Database"}, "ground_state": {"method": "r²SCAN", "program": "dft", "energy_above_hull_meV_per_atom": 9, "magnetic_order": "none"}, "notes_on_the_results": {"notes": ["The values aren't for the structure given, but for the one to which it relaxes again in PBEsol without spin–orbit coupling, where its volume is 2.8% smaller.", "The anisotropic transition temperature is from equations that let the gap vary over the Fermi surface, and follow the density of states away from the Fermi level. At a quarter of that temperature, the middle 90% of the states at the Fermi level have gaps of 0.059 to 0.130 meV, a spread of 77% of their mean. With a transition under 1 K, that spread is unsure, and isn't among the values.", "With an eighth of the points on the mesh for the Fermi surface, λ comes out 2% lower, and the transition within 0.1 K. The full mesh's density of states is within 3% of the converged one. The phonons' own mesh wasn't refined. At q = (0, 0.5, 0.5) and q = (0.5, 0.5, 0) in the reciprocal axes of the cell that is given, where a distortion would double the primitive cell, the phonons are merely interpolated, so an instability there could be missed."]}, "run_times": {"this_property": ["PBEsol single point, 2 runs (5 atoms): 6 s (96 k-points) and 24 s (864 k-points) on 4 vCPUs (Intel Xeon).", "PBEsol relaxation (5 atoms, 432 k-points, 6 steps): 29 s on 4 vCPUs (Intel Xeon).", "PBEsol+SOC DFPT electron–phonon coupling with its ground state, Boltzmann resistivity and Eliashberg equations (5 atoms, 432 k-points, 16-point q-mesh, 8,192-point fine k- and q-mesh): 4.9 h on 60 vCPUs (Intel Xeon).", "Together these used 297 vCPU-hours."]}}